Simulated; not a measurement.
{"formula": "Ca0.892Mg0.108O", "space_group": "Fm-3m", "property": "random alloy", "of": {"alloy": "Ca1-xMgxO", "x": 0.108}, "method": {"name": "r²SCAN on a special quasirandom cell of 130 atoms, at 0 K and without the entropy of mixing; the gap is HSE06's without spin–orbit coupling, self-consistent on one k-point, plus what a dense mesh adds in the end members, and with degenerate band edges averaged", "program": "The DFT code, and icet 4.0 for the arrangement", "known_error": "In our tests on four oxides of alkali or alkaline-earth metals to which it gave over 4 eV, HSE06 was 1.0 to 1.7 eV narrower than the measured band gap; in 15 alloys, mostly of tetrahedral semiconductors, its bowing was 0.2 eV off on average."}, "notes": ["The distances are means over each shared site's 6 nearest atoms.", "The formation energy is relative to fcc Ca, hcp Mg and O₂ molecules.", "Our list of phases has no other structure of this formula, so none was compared.", "In hindsight, the tests on four oxides probably overstate HSE06's error by about a fifth, since for Li₂O and CaO they set its indirect gap against a measured one that is probably direct. With its direct gaps for those two, HSE06 is about 0.8 to 1.35 eV too narrow."], "structure": {"cell": {"a": 4.742}, "sites": [[{"Ca": 0.892, "Mg": 0.108}, "4a", 0, 0, 0], ["O", "4b", 0.5, 0.5, 0.5]], "relaxed_in": "r²SCAN", "starting_structure": "one between the relaxed CaO and MgO, both begun in the structure of CaO, which is a measured one from the Crystallography Open Database"}, "values": {"band_gap_eV": 5.47, "band_gap_with_spin_orbit_eV": 5.46, "gap_type": "indirect", "valence_top_at": "Γ", "conduction_bottom_at": "X", "least_direct_gap_eV": 5.92, "bowing_at_this_x_eV": 4.61, "end_members_gaps_in_this_structure_eV": {"CaO": 5.31, "MgO": 6.54}, "mixing_energy_meV_per_atom": 38.1, "interaction_parameter_eV_per_shared_site": 0.792, "formation_energy_eV_per_atom": -3.154, "density_g_per_cm3": 3.39, "volume_Å3_per_atom": 13.33, "volume_above_vegards_law_percent": 0.7, "mean_nearest_neighbour_distances_Å": {"Ca–O": 2.38, "Mg–O": 2.28}}, "ground_state": {"method": "r²SCAN", "program": "dft", "energy_above_hull_meV_per_atom": 38}, "notes_on_the_results": {"notes": ["The bowing is of the gap from Γ to X, which is 5.31 eV in CaO and 10.88 in MgO.", "The structure is the supercell's average, in CaO's symmetry, and the atoms lie up to 0.19 Å from its sites. A learned potential took the relaxation's first steps, and DFT finished it."]}, "run_times": {"this_property": ["r²SCAN single point, 6 runs (2 atoms): from 3 s (7×7×7 k-mesh, spin-polarised) to 5 s (520 k-points) on 4 vCPUs, summing to 24 s.", "r²SCAN relaxation, 2 runs (2 atoms): 4 s (8×8×8 k-mesh, 5 steps) and 5 s (7×7×7 k-mesh, 4 steps) on 4 vCPUs.", "r²SCAN relaxation (130 atoms, 2×2×2 k-mesh, 4 steps): 1.8 min on 16 vCPUs (AMD EPYC).", "r²SCAN single point with band energies, 6 runs (2 atoms): from 2 s (7×7×7 k-mesh, bands at 73 k-points) to 4 s (65 k-points, bands at 2 k-points) on 4 vCPUs, summing to 20 s.", "r²SCAN single point with band energies (130 atoms, 1 k-point, bands at 4 k-points): 32 s on 16 vCPUs (AMD EPYC).", "The learned potential PET-MAD, first guess at the structure, which DFT may not use (2 atoms): 13 s on 4 vCPUs (AMD EPYC).", "The learned potential PET-MAD, relaxations of the shaken end members, with the choice of their supercell (130 atoms): 45 s on 4 vCPUs (AMD EPYC).", "HSE06 single point with band energies, 4 runs (2 atoms, bands at 2 k-points): from 4 s (7×7×7 k-mesh) to 6 s (65 k-points) on 16 vCPUs (AMD EPYC), summing to 20 s.", "icet and the learned potential PET-MAD, search for a special quasirandom structure, and its relaxation to start DFT from (130 atoms): 92 s on 4 vCPUs (AMD EPYC).", "r²SCAN+SOC single point with band energies, 2 runs (2 atoms, 65 k-points, bands at 2 k-points): 4 s each on 4 vCPUs (AMD EPYC).", "HSE06 single point with unfolded bands (130 atoms, 1 k-point, bands at 2 k-points): 35 min on 16 vCPUs (AMD EPYC).", "Together these used 10 vCPU-hours.", "Its runs, timed or not, include those on its pure end members."]}}